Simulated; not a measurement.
{"formula": "RbSrLaBr6", "space_group": "P-31c", "property": "spin–orbit splittings at the band edges", "method": {"name": "r²SCAN with spin–orbit coupling", "program": "dft", "known_error": "In our tests on 11 semiconductors with no atom heavier than tellurium, r²SCAN's split-off energies were typically 5% under the measured ones (in Carrier and Wei, arXiv:cond-mat/0403409), while its gaps are usually too narrow, and its spin splittings have had only one test against measurement (Sakano et al., arXiv:1205.3005)."}, "notes": ["The bands, and so the gap, were made self-consistent with spin–orbit coupling, with no atom moved.", "The crystal has an inversion, which with time reversal keeps every level twofold, so no band's spins are split.", "The remaining notes are on the crystal's structure and ground state.", "The gap of a halide in r²SCAN+rVV10 is typically 25 to 35% too narrow, by our tests."], "structure": {"cell": {"a": 7.827, "c": 13.761}, "sites": [["Rb", "2b", 0, 0, 0], ["Sr", "2c", "1/3", "2/3", 0.25], ["La", "2d", "2/3", "1/3", 0.25], ["Br", "12i", 0.0088, 0.3749, 0.6282]], "relaxed_in": "r²SCAN+rVV10", "starting_structure": "a calculated one from the Alexandria database"}, "values": {"r²SCAN_gap_without_the_coupling_eV": 4.52, "r²SCAN_gap_with_the_coupling_eV": 4.36, "valence_top_at": "Γ", "conduction_bottom_at": "Γ", "valence_spin_splitting_meV": 0, "valence_spin_splitting_coefficient_α_eV_Å": 0, "conduction_spin_splitting_meV": 0, "conduction_spin_splitting_coefficient_α_eV_Å": 0}, "ground_state": {"method": "r²SCAN+rVV10", "program": "dft", "energy_above_hull_meV_per_atom": 79, "magnetic_order": "none"}, "notes_on_the_results": {"notes": ["Without the coupling, neither edge is a threefold level that lies clear of the other bands, so no split-off energy is given."]}, "run_times": {"this_property": ["r²SCAN single point, 2 runs (18 atoms): 10 s (18 k-points) and 14 s (75 k-points) on 4 vCPUs (Intel Xeon).", "r²SCAN single point with band energies, 2 runs (18 atoms, 18 k-points): 9 s (bands at 40 k-points) and 10 s (bands at 31 k-points) on 16 vCPUs.", "r²SCAN+SOC single point with band energies (18 atoms, 18 k-points, with a search for the band edges over many further k-points): 18 s on 16 vCPUs (Intel Xeon).", "Together these used 11 vCPU-minutes."]}}